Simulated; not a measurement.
{"formula": "Rh7Ga3", "space_group": "C2/m", "property": "plasma frequency and Fermi velocity", "method": {"name": "r²SCAN", "program": "The DFT code and BoltzTraP2 26.3.1", "known_error": "In our tests on 28 metals, its plasma frequencies missed the measured ones by 13% in the median and were mostly too high, most of all in the magnets Fe and FeSn, at 1.7 and 2.6 times the measured."}, "notes": ["BoltzTraP2 interpolated the bands from 1152 irreducible k-points. The sums over the Fermi surface are at 300 K, without spin–orbit coupling. The plasma frequency is Drude's, unscreened. All electrons are taken to have one mean free path λ, which isn't calculated. Correlations that make electrons heavier are left out."], "structure": {"cell": {"a": 13.302, "b": 4.115, "c": 5.216, "beta": 105.08}, "sites": [["Rh", "2a", 0, 0, 0], ["Rh", "4i", 0.2059, 0, 0.645], ["Rh", "4i", 0.3797, 0, 0.1143], ["Rh", "4i", 0.4167, 0, 0.6394], ["Ga", "2c", 0, 0, 0.5], ["Ga", "4i", 0.1934, 0, 0.1562]], "relaxed_in": "r²SCAN", "starting_structure": "a calculated one from the Alexandria database"}, "values": {"plasma_frequency_eV": 3.5, "rms_fermi_velocity_1e5_m_per_s": 3.22, "resistivity_times_mean_free_path_1e-16_ohm_m2": 14.1, "lowest_plasma_frequency_eV": 2.35, "highest_plasma_frequency_eV": 4.49, "resistivity_times_mean_free_path_along_best_axis_1e-16_ohm_m2": 9.2, "resistivity_times_mean_free_path_along_worst_axis_1e-16_ohm_m2": 29.4}, "ground_state": {"method": "r²SCAN", "program": "dft", "energy_above_hull_meV_per_atom": 28, "magnetic_order": "none"}, "notes_on_the_results": {"notes": ["The plasma frequency is 4.49 eV along b, 3.33 at 2° from c and 2.35 at 2° from the normal to the bc plane, with a root mean square of 3.50. On their own k-mesh, these sums have 0.62 states per eV and atom at the Fermi level.", "The resistivity times λ is 9.20 × 10⁻¹⁶ Ω m² along b, 14.3 at 2° from c and 29.4 at 2° from the normal to the bc plane, with a harmonic mean of 14.1."]}, "run_times": {"this_property": ["r²SCAN single point with band energies, 5 runs (10 atoms, 360 k-points): from 11 s (bands at 164 k-points) to 24 s (bands at 1,152 k-points) on 16 vCPUs (AMD EPYC), summing to 85 s.", "BoltzTraP2, band interpolation and Boltzmann transport, 3 runs (10 atoms, 7 bands): from 3 s (164 irreducible k-points) to 7 s (1,152 irreducible k-points) on 4 vCPUs (Intel Xeon), summing to 14 s.", "Together these used 24 vCPU-minutes."]}}